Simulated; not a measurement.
{"formula": "YCu9Sn2", "space_group": "P4/mbm", "property": "electric field gradients and quadrupole couplings", "method": {"name": "r²SCAN", "program": "dft", "known_error": "In our tests on 74 crystals, 83 quadrupole couplings of various elements lay typically 10% from the measured ones, and within 25% four times in five, though small ones can be far off."}, "notes": ["The gradients are for atoms at rest. Vzz is the tensor's principal value of largest size. A coupling is the size of eQVzz/h, for the isotope's tabulated quadrupole moment Q (Stone, IAEA, INDC(NDS)-0833, 2021). A site's number counts its element's sites in the structure's order.", "Spin–orbit coupling is left out, which can move the gradients at and beside Sn. In our tests it moved some heavy elements' by next to nothing, and Bi's in Bi₂Se₃ by over half.", "The remaining notes are on the crystal's structure and ground state.", "r²SCAN puts grey tin, the reference for Sn, about 0.1 eV per atom too far below white tin, the metal (against the real difference in Mehl et al., arXiv:2010.07168). So a metal's formation energy can be about 0.1 eV too high for each Sn atom, as our fit to measured intermetallics also finds, with a wide scatter. That changes its energy above the hull only where elemental Sn is a competing phase."], "caution": "Some of these results are doubtful; see the notes after them.", "structure": {"cell": {"a": 8.365, "c": 4.964}, "sites": [["Y", "2a", 0, 0, 0], ["Cu", "2c", 0, 0.5, 0.5], ["Cu", "8j", 0.0664, 0.203, 0.5], ["Cu", "8k", 0.172, 0.672, 0.246], ["Sn", "4g", 0.3705, 0.8705, 0]], "relaxed_in": "r²SCAN", "starting_structure": "a calculated one from the Alexandria database"}, "values": {"sites": {"Y": {"Vzz_1e21_V_per_m2": -3.16, "asymmetry": 0.0}, "Cu1": {"Vzz_1e21_V_per_m2": -4.52, "asymmetry": 0.33, "Vzz_axis": "at right angles to c", "isotope": "63Cu", "quadrupole_coupling_size_MHz": 24.1, "highest_NQR_line_MHz": 12.2}, "Cu2": {"Vzz_1e21_V_per_m2": -4.17, "asymmetry": 0.71, "Vzz_axis": "at right angles to c", "isotope": "63Cu", "quadrupole_coupling_size_MHz": 22.2, "highest_NQR_line_MHz": 12.0}, "Cu3": {"Vzz_1e21_V_per_m2": -2.09, "asymmetry": 0.55, "Vzz_axis": "towards a neighbouring Cu", "isotope": "63Cu", "quadrupole_coupling_size_MHz": 11.1, "highest_NQR_line_MHz": 5.85}, "Sn": {"Vzz_1e21_V_per_m2": -7.72, "asymmetry": 0.44}}}, "ground_state": {"method": "r²SCAN", "program": "dft", "energy_above_hull_meV_per_atom": 19, "magnetic_order": "none"}, "notes_on_the_results": {"notes": ["By Löwdin's projections, Cu1's d orbitals hold 9.80 electrons, and dxy + dx²−y² − (dxz + dyz)/2 − dz² is −0.01, with z along the axis of Vzz; Cu2's d orbitals hold 9.77 electrons, and dxy + dx²−y² − (dxz + dyz)/2 − dz² is 0.00, with z along the axis of Vzz; Cu3's d orbitals hold 9.77 electrons, and dxy + dx²−y² − (dxz + dyz)/2 − dz² is 0.00, with z along the axis of Vzz. These counts move charge from anions to cations, so they compare only between sites with like neighbours, and to about 0.03 electron. A positive imbalance makes Vzz more positive, but uneven p orbitals, which aren't counted, often outweigh it.", "At Y and Sn, a coarser mesh of k-points may change the gradient by up to a quarter, or by 0.04 × 10²¹ V/m² where it is small."]}, "run_times": {"this_property": ["r²SCAN single point with electric field gradients, 2 runs (24 atoms): 14 s (250 k-points) and 73 s (576 k-points) on 16 vCPUs.", "r²SCAN single point (24 atoms, 250 k-points): 38 s on 16 vCPUs (Intel Xeon).", "Together these used 33 vCPU-minutes."]}}